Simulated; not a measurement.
{"formula": "ZrSn2F8", "space_group": "C2/m", "property": "effective masses", "method": {"name": "r²SCAN+rVV10 without spin–orbit coupling or phonons, as the bare bands' conductivity masses, averaged over each edge's carriers at 300 K", "program": "The DFT code and BoltzTraP2 26.3.1"}, "notes": ["A carrier's mass is the harmonic mean over directions.", "The distance to the next band is the least at one k-point, among the states within 0.1 eV of the edge.", "Spin–orbit coupling on its heavy atoms can change the masses markedly.", "Coordinates of k are in the reciprocal axes of the conventional cell.", "The remaining notes are on the crystal's structure and ground state.", "The gap of a halide in r²SCAN+rVV10 is typically 25 to 35% too narrow, by our tests."], "caution": "Some of these results are doubtful; see the notes after them.", "structure": {"cell": {"a": 14.858, "b": 3.859, "c": 5.583, "beta": 112}, "sites": [["Zr", "2a", 0, 0, 0], ["Sn", "4i", 0.3248, 0, 0.3523], ["F", "4i", 0.0959, 0, 0.3922], ["F", "4i", 0.1278, 0, 0.9545], ["F", "4i", 0.2803, 0, 0.6779], ["F", "4i", 0.5013, 0, 0.7978]], "relaxed_in": "r²SCAN+rVV10", "starting_structure": "a calculated one from the Alexandria database"}, "values": {"electron_mass_mₑ": 6.8, "electron_masses_by_direction_mₑ": {"at 29° from [101]": 5.6, "along b": 6.2, "at 22° from [10−1]": 9.8}, "electron_mass_within_layers_mₑ": 5.9, "electron_density_of_states_mass_mₑ": 7.9, "effective_density_of_conduction_states_at_300_K_per_cm3": 5.5e+20, "conduction_bottom_at": "Γ", "distance_to_the_next_conduction_band_eV": 0.0, "hole_mass_mₑ": 3.8, "hole_masses_by_direction_mₑ": {"at 25° from c": 3.1, "along b": 4.0, "at 25° from [101]": 4.6}, "hole_mass_within_layers_mₑ": 4.2, "hole_density_of_states_mass_mₑ": 5.7, "effective_density_of_valence_states_at_300_K_per_cm3": 3.5e+20, "valence_top_at": "near k = (0.99, 0.39, −0.5)", "distance_to_the_next_valence_band_eV": 0.01}, "ground_state": {"method": "r²SCAN+rVV10", "program": "dft", "energy_above_hull_meV_per_atom": 75, "magnetic_order": "none"}, "notes_on_the_results": {"notes": ["The remaining notes are on the crystal's structure and ground state.", "Another structure of this formula, one from Alexandria in space group C2/m too but with its atoms arranged differently, lies 26 meV per atom below the crystal."], "on_the_method": {"known_error": "We have no test on bands as narrow as its electrons' and holes', whose masses depend strongly on the functional, and whose real carriers often hop as small polarons."}}, "run_times": {"this_property": ["r²SCAN+rVV10 single point with band energies, 5 runs (11 atoms, 64 k-points): from 5 s (bands at 181 k-points) to 12 s (bands at 320 k-points) on 16 vCPUs (AMD EPYC), summing to 44 s.", "r²SCAN+rVV10 single point with band energies (11 atoms, 64 k-points, bands at 1 k-point): 6 s on 4 vCPUs (AMD EPYC).", "BoltzTraP2, band interpolation and Boltzmann transport (11 atoms, 5 bands, 544 irreducible k-points): 11 s on 4 vCPUs (AMD EPYC).", "Together these used 13 vCPU-minutes."]}}